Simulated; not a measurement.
{"formula": "Bi2O2Se", "space_group": "C2/c", "property": "Seebeck coefficient against doping and temperature", "of": {"carriers": "holes"}, "method": {"name": "Boltzmann equation at a constant relaxation time, on r²SCAN's bands with spin–orbit coupling and without rVV10", "program": "The DFT code and BoltzTraP2 26.3.1"}, "notes": ["BoltzTraP2 interpolated the bands from 586 k-points that symmetry leaves distinct, and misses further points near the edges by about 1 meV.", "Each mass is that of one parabolic band with as many holes and the same conductivity or Seebeck coefficient. Those are of the holes alone, and count the undoped crystal's own among them.", "The values without an axis are for grains of all orientations side by side. In so low a symmetry the axes are the conductivity's principal ones, which are found anew at each doping and temperature.", "While one sign of carrier conducts, the coefficient depends on how the relaxation time changes with energy, and not on its length. The second set of values has scattering in proportion to the density of states, which in doped crystals missed measurements by more, nearly always falling short, and sometimes had the wrong sign.", "Doping only moves the Fermi level in the static crystal's bands, which is crude at 10²¹ per cm³. Phonon drag and polarons are left out, and whether the crystal can be so doped or so heated isn't calculated.", "The remaining notes are on the crystal's structure and ground state.", "Without spin–orbit coupling, the gap in r²SCAN+rVV10 of a compound of Pb, Bi or Po can be far wider than the real one, as it is in PbTe and Bi₂Te₃.", "With spin–orbit coupling a gap in r²SCAN+rVV10 is usually too narrow, so it needn't be nearer the real one than the gap without."], "caution": "Some of these results are doubtful; see the notes after them.", "structure": {"cell": {"a": 9.985, "b": 6.789, "c": 6.963, "beta": 123.51}, "sites": [["Bi", "8f", 0.1355, 0.1845, 0.1679], ["O", "8f", 0.1146, 0.0965, 0.4808], ["Se", "4e", 0, 0.576, 0.25]], "relaxed_in": "r²SCAN+rVV10", "starting_structure": "a calculated one from the Alexandria database"}, "values": {"net_doping_per_cm3": [1e+18, 1e+19, 1e+20, 1e+21], "seebeck_coefficient_microvolt_per_K": {"300 K": [662, 465, 275, 123], "600 K": [763, 565, 368, 180], "900 K": [512, 602, 408, 212]}, "seebeck_coefficient_with_scattering_by_density_of_states_microvolt_per_K": {"300 K": [573, 375, 184, 53], "600 K": [686, 489, 294, 127], "900 K": [-403, 505, 358, 176]}, "seebeck_coefficient_by_axis_microvolt_per_K": {"best conducting": {"300 K": [658, 461, 274, 128], "600 K": [770, 572, 375, 186], "900 K": [543, 607, 412, 215]}, "second": {"300 K": [640, 442, 252, 131], "600 K": [769, 571, 373, 178], "900 K": [444, 601, 408, 212]}, "third": {"300 K": [706, 508, 313, 100], "600 K": [740, 542, 346, 161], "900 K": [505, 588, 394, 201]}}, "conductivity_over_relaxation_time_1e18_per_ohm_m_s": {"300 K": [0.022, 0.22, 2.2, 20], "600 K": [0.018, 0.18, 1.8, 16], "900 K": [0.019, 0.15, 1.5, 14]}, "conductivity_over_relaxation_time_by_axis_1e18_per_ohm_m_s": {"best conducting": {"300 K": [0.037, 0.37, 3.7, 34], "600 K": [0.03, 0.3, 3.0, 28], "900 K": [0.032, 0.26, 2.6, 24]}, "second": {"300 K": [0.017, 0.17, 1.7, 13], "600 K": [0.012, 0.12, 1.2, 11], "900 K": [0.013, 0.099, 0.97, 9.0]}, "third": {"300 K": [0.012, 0.12, 1.2, 12], "600 K": [0.011, 0.11, 1.1, 9.3], "900 K": [0.011, 0.086, 0.84, 7.6]}}, "undoped_seebeck_coefficient_microvolt_per_K": {"600 K": -566, "900 K": -398}, "undoped_seebeck_coefficient_with_scattering_by_density_of_states_microvolt_per_K": {"600 K": -932, "900 K": -624}, "undoped_seebeck_coefficient_by_axis_microvolt_per_K": {"best conducting": {"600 K": -541, "900 K": -376}, "second": {"600 K": -653, "900 K": -436}, "third": {"600 K": -510, "900 K": -403}}, "undoped_conductivity_over_relaxation_time_1e18_per_ohm_m_s": {"600 K": 0.00028, "900 K": 0.018}, "undoped_conductivity_over_relaxation_time_by_axis_1e18_per_ohm_m_s": {"best conducting": {"600 K": 0.00044, "900 K": 0.029}, "second": {"600 K": 0.00023, "900 K": 0.015}, "third": {"600 K": 0.00015, "900 K": 0.01}}, "undoped_carriers_of_each_sign_per_cm3": {"600 K": 3100000000000000.0, "900 K": 2.3e+17}, "fermi_level_below_the_valence_band_top_eV": {"300 K": [-0.13, -0.07, 0.0, 0.08], "600 K": [-0.33, -0.21, -0.09, 0.05], "900 K": [-0.55, -0.37, -0.19, 0.0]}, "conductivity_mass_in_electron_masses": {"300 K": [1.3, 1.3, 1.3, 1.4], "600 K": [1.6, 1.6, 1.6, 1.8], "900 K": [1.9, 1.9, 1.9, 2.1]}, "seebeck_mass_in_electron_masses": {"300 K": [3.7, 3.7, 3.9, 4.7], "600 K": [4.0, 4.1, 4.1, 4.0], "900 K": [3.7, 3.7, 3.7, 3.6]}, "highest_power_factor_over_relaxation_time_1e10_W_per_m_K2_s": {"300 K": 30, "600 K": 52, "900 K": 62}, "doping_at_that_power_factor_per_cm3": {"300 K": 8e+20, "600 K": 1e+21, "900 K": 1e+21}, "seebeck_coefficient_at_that_power_factor_microvolt_per_K": {"300 K": 135, "600 K": 180, "900 K": 212}, "gap_of_these_bands_eV": 1.12}, "ground_state": {"method": "r²SCAN+rVV10", "program": "dft", "energy_above_hull_meV_per_atom": 127, "magnetic_order": "none"}, "notes_on_the_results": {"notes": ["The undoped crystal's own electrons and holes change the coefficient by 10 μV/K or more up to 10¹⁸ per cm³ at 900 K, and the second set's often at heavier doping and lower temperature too. Those values hang on the gap, and on giving electrons and holes the same relaxation time. r²SCAN usually makes a gap too narrow. HSE06 gives these bands a gap of 1.41 eV.", "The bands have a gap of 1.12 eV, against a gap of 1.30 eV without spin–orbit coupling.", "Within 0.3 eV of their top, the valence bands have maxima at a point near k = (0.04, 0.68, −0.02) (2 valleys), at a point near k = (0.69, 0, −0.23) (2 valleys, 0.17 eV lower) and at a point near k = (0.81, 0.14, −0.06) (2 valleys, 0.26 eV lower). Here k is in the reciprocal axes of the conventional cell. Valleys with a barrier of under 15 meV between them count as one.", "The undoped values hang on the gap, and the coefficient above all on the assumption that electrons and holes have the same relaxation time. At 600 K they hold only for a perfect crystal, since a real one's defects can outnumber so few carriers. At 600 K the coefficient can be tens of μV/K off, since the sums count no state over 18 kT from the Fermi level. At 300 K the gap is too wide for the sums to give them.", "The highest power factor is sought among the dopings of 10¹⁷ to 10²¹ per cm³ that give the coefficient the carriers' own sign, and leave the Fermi level within 0.5 eV of the gap. At 600 and 900 K it is still rising at one of those limits.", "The remaining notes are on the crystal's structure and ground state.", "The crystal lies 127 meV per atom above another structure of this formula, one from the Materials Project in space group I4/mmm."], "on_the_method": {"known_error": "In our only tests with gaps over 1 eV in r²SCAN, on three oxides and TiCoSb, whose gaps reach 2.2 eV, it fell short of all 14 measured coefficients, typically by a third."}}, "run_times": {"this_property": ["r²SCAN single point, 2 runs (10 atoms): 6 s (48 k-points) and 16 s (6×6×6 k-mesh) on 4 vCPUs (AMD EPYC).", "r²SCAN single point with band energies, 3 runs (10 atoms, 48 k-points): from 7 s (bands at 48 k-points) to 12 s (bands at 98 k-points) on 4 vCPUs (AMD EPYC), summing to 26 s.", "r²SCAN+SOC single point with band energies, 3 runs (10 atoms, 48 k-points): from 25 s (bands at 68 k-points) to 63 s (bands at 304 k-points) on 16 vCPUs, summing to 2.4 min.", "BoltzTraP2, band interpolation and Boltzmann transport (10 atoms, 7 bands, 586 irreducible k-points): 8 s on 4 vCPUs (Intel Xeon).", "BoltzTraP2, band interpolation and search for valleys (10 atoms, 7 bands, 586 irreducible k-points): 5 s on 4 vCPUs (Intel Xeon).", "Together these used 42 vCPU-minutes."]}}